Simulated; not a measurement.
{"formula": "CdSnO3", "space_group": "R-3", "property": "Seebeck coefficient against doping and temperature", "of": {"carriers": "holes"}, "method": {"name": "Boltzmann equation at a constant relaxation time, on r²SCAN's bands with spin–orbit coupling", "program": "The DFT code and BoltzTraP2 26.3.1", "known_error": "In our only tests with gaps over 1 eV in r²SCAN, on three oxides and TiCoSb, whose gaps reach 2.2 eV, it fell short of all 14 measured coefficients, typically by a third."}, "notes": ["BoltzTraP2 interpolated the bands from 256 k-points that symmetry leaves distinct, and misses further points near the edges by about 2 meV.", "Each mass is that of one parabolic band with as many holes and the same conductivity or Seebeck coefficient.", "The values without an axis are for grains of all orientations side by side.", "While one sign of carrier conducts, the coefficient depends on how the relaxation time changes with energy, and not on its length. The second set of values has scattering in proportion to the density of states, which in doped crystals missed measurements by more, nearly always falling short, and sometimes had the wrong sign.", "Doping only moves the Fermi level in the static crystal's bands, which is crude at 10²¹ per cm³. Phonon drag and polarons are left out, and whether the crystal can be so doped or so heated isn't calculated.", "The remaining notes are on the crystal's structure and ground state.", "The gap of an oxide of Zn, Cd, In or tetravalent Sn in r²SCAN is often half the real one."], "caution": "Some of these results are doubtful; see the notes after them.", "structure": {"cell": {"a": 5.476, "c": 15.021}, "sites": [["Cd", "6c", 0, 0, 0.1343], ["Sn", "6c", 0, 0, 0.3458], ["O", "18f", 0.0202, 0.3847, 0.9235]], "relaxed_in": "r²SCAN", "starting_structure": "a calculated one from the Materials Project"}, "values": {"net_doping_per_cm3": [1e+18, 1e+19, 1e+20, 1e+21], "seebeck_coefficient_microvolt_per_K": {"300 K": [816, 618, 420, 224], "600 K": [880, 682, 483, 286], "900 K": [915, 717, 519, 321]}, "seebeck_coefficient_with_scattering_by_density_of_states_microvolt_per_K": {"300 K": [762, 564, 367, 183], "600 K": [866, 668, 470, 276], "900 K": [732, 719, 522, 326]}, "seebeck_coefficient_by_axis_microvolt_per_K": {"a": {"300 K": [814, 615, 417, 223], "600 K": [884, 686, 488, 291], "900 K": [924, 727, 529, 331]}, "c": {"300 K": [818, 619, 421, 224], "600 K": [877, 678, 480, 282], "900 K": [908, 710, 512, 313]}}, "conductivity_over_relaxation_time_1e18_per_ohm_m_s": {"300 K": [0.007, 0.07, 0.69, 6.5], "600 K": [0.0049, 0.049, 0.48, 4.7], "900 K": [0.004, 0.04, 0.4, 3.9]}, "conductivity_over_relaxation_time_by_axis_1e18_per_ohm_m_s": {"a": {"300 K": [0.0042, 0.042, 0.41, 3.8], "600 K": [0.0029, 0.029, 0.29, 2.8], "900 K": [0.0025, 0.025, 0.25, 2.4]}, "c": {"300 K": [0.013, 0.13, 1.3, 12], "600 K": [0.0087, 0.087, 0.87, 8.4], "900 K": [0.007, 0.07, 0.7, 6.9]}}, "fermi_level_below_the_valence_band_top_eV": {"300 K": [-0.19, -0.13, -0.07, 0.0], "600 K": [-0.43, -0.31, -0.19, -0.07], "900 K": [-0.69, -0.51, -0.33, -0.15]}, "conductivity_mass_in_electron_masses": {"300 K": [4.0, 4.0, 4.1, 4.3], "600 K": [5.8, 5.8, 5.8, 6.0], "900 K": [7.0, 7.0, 7.0, 7.2]}, "seebeck_mass_in_electron_masses": {"300 K": [12, 12, 12, 12], "600 K": [10, 10, 9.9, 9.8], "900 K": [8.7, 8.8, 8.7, 8.6]}, "highest_power_factor_over_relaxation_time_1e10_W_per_m_K2_s": {"300 K": 33, "600 K": 38, "900 K": 40}, "doping_at_that_power_factor_per_cm3": {"300 K": 1e+21, "600 K": 1e+21, "900 K": 1e+21}, "seebeck_coefficient_at_that_power_factor_microvolt_per_K": {"300 K": 224, "600 K": 286, "900 K": 321}, "gap_of_these_bands_eV": 1.8}, "ground_state": {"method": "r²SCAN", "program": "dft", "energy_above_hull_meV_per_atom": 1, "magnetic_order": "none"}, "notes_on_the_results": {"notes": ["The bands have a gap of 1.80 eV, against a gap of 1.80 eV without spin–orbit coupling.", "Within 0.3 eV of their top, the valence bands have maxima at a point near k = (0.23, −0.08, 0.42) (6 valleys), at a point near k = (0.26, 0.36, 0.37) (6 valleys, 0.02 eV lower), at a point near k = (0, 0, 0.54) (2 valleys, 0.04 eV lower), at a point near k = (0.26, 0.29, 0.01) (6 valleys, 0.11 eV lower) and further off at other points. Here k is in the reciprocal axes of the conventional cell. Valleys with a barrier of under 15 meV between them count as one.", "At 900 K and light doping, the undoped crystal's own electrons and holes shrink the second set's values, which then hang on the gap.", "The highest power factor is sought among the dopings of 10¹⁷ to 10²¹ per cm³ that give the coefficient the carriers' own sign, and leave the Fermi level within 0.5 eV of the gap. At 300, 600 and 900 K it is still rising at one of those limits."]}, "run_times": {"this_property": ["r²SCAN+SOC single point with band energies, 3 runs (10 atoms, 81 k-points): from 10 s (bands at 28 k-points) to 24 s (bands at 200 k-points) on 16 vCPUs (AMD EPYC), summing to 46 s.", "BoltzTraP2, band interpolation and Boltzmann transport (10 atoms, 10 bands, 256 irreducible k-points): 8 s on 4 vCPUs (AMD EPYC).", "BoltzTraP2, band interpolation and search for valleys (10 atoms, 10 bands, 256 irreducible k-points): 4 s on 4 vCPUs (AMD EPYC).", "Together these used 13 vCPU-minutes."]}}